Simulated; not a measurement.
{"formula": "Sr2NiH4", "space_group": "Pmmn", "property": "effective masses", "method": {"name": "r²SCAN without spin–orbit coupling or phonons, as the bare bands' conductivity masses, averaged over each edge's carriers at 300 K", "program": "The DFT code and BoltzTraP2 26.3.1", "known_error": "We have no test on the edges of a gap that may lie between d levels, whose masses depend strongly on the functional."}, "notes": ["A carrier's mass is the harmonic mean over directions.", "The distance to the next band is the least at one k-point, among the states within 0.1 eV of the edge.", "Coordinates of k are in the reciprocal axes of the conventional cell."], "caution": "Some of these results are doubtful; see the notes after them.", "values": {"electron_mass_mₑ": 0.96, "electron_masses_by_direction_mₑ": {"along b": 0.56, "along a": 1.0, "along c": 2.8}, "electron_density_of_states_mass_mₑ": 1.6, "effective_density_of_conduction_states_at_300_K_per_cm3": 4.9e+19, "conduction_bottom_at": "near k = (0, 0, 0.14)", "distance_to_the_next_conduction_band_eV": 0.96, "hole_mass_mₑ": 2.1, "hole_masses_by_direction_mₑ": {"along a": 1.2, "along b": 2.0, "along c": 14}, "hole_density_of_states_mass_mₑ": 5.4, "effective_density_of_valence_states_at_300_K_per_cm3": 3.2e+20, "valence_top_at": "Γ", "distance_to_the_next_valence_band_eV": 0.02}, "structure": {"origin_choice": 2, "cell": {"a": 5.236, "b": 7.484, "c": 5.394}, "sites": [["Sr", "4e", 0.25, 0.5031, 0.2358], ["Ni", "2a", 0.25, 0.25, 0.7853], ["H", "4e", 0.25, 0.0505, 0.7012], ["H", "4f", 0.0157, 0.25, 0.9829]], "relaxed_in": "r²SCAN", "starting_structure": "a calculated one from the Alexandria database"}, "ground_state": {"method": "r²SCAN", "program": "dft", "energy_above_hull_meV_per_atom": 38, "magnetic_order": "none"}, "notes_on_the_results": {"notes": ["The valence band comes within 0.02 eV of its top at a point near k = (0, 0, 0.14) too.", "HSE06 puts the valence top near k = (0.33, 0, 0.5), so the holes' masses may differ from these.", "The gap of these bands, 0.84 eV, is well under HSE06's with spin–orbit coupling, 1.47, but HSE06 can overstate the gaps of such compounds, so either may be the nearer.", "The remaining notes are on the crystal's structure and ground state.", "Another structure of this formula, one built by analogy with a form of Mg₂NiH₄, in space group C2/c, lies 6 meV per atom below the crystal.", "At its size, the gap in r²SCAN is typically 20 to 40% too narrow, by our tests, and can be under half the real one."]}, "run_times": {"this_property": ["r²SCAN single point with band energies, 3 runs (14 atoms, 96 k-points): from 7 s (bands at 1 k-point) to 12 s (bands at 54 k-points) on 4 vCPUs (AMD EPYC), summing to 28 s.", "r²SCAN single point with band energies, 4 runs (14 atoms, 96 k-points): from 9 s (bands at 276 k-points) to 23 s (bands at 320 k-points) on 16 vCPUs, summing to 58 s.", "BoltzTraP2, band interpolation and Boltzmann transport (14 atoms, 6 bands, 584 irreducible k-points): 18 s on 4 vCPUs (AMD EPYC).", "Together these used 19 vCPU-minutes."]}}